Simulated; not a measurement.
{"reaction": "BiMe2Ph → BiMe2 + Ph", "what": "Loss of Ph from dimethyl(phenyl)bismuth as a radical, in the gas", "ligands": {"Me": "methyl", "Ph": "phenyl"}, "about": "Each species is calculated as one uncharged molecule in vacuum, in its lowest form found, whatever its form in a real solid, liquid or vapour. Molecules are chosen to fill series, and some have never been made.", "series": ["Loss of Ph from MMe2Ph as a radical, in the gas", "Loss of X from BiMe2X as a radical, in the gas", "Loss of Ph from BiPhZ2 as a radical, in the gas"], "method": {"program": "The DFT code, in Gaussian basis sets, with all electrons and scalar relativity (X2C).", "structures": "Shapes, conformers and spins were searched with the learned potential OrbMol-v2. The lowest few of each spin were then relaxed in PBE0-D3(BJ), which also gave the harmonic vibrations. That used x2c-TZVPPall on C and H, and the energies' basis on other atoms.", "energies": "Single points on those structures, each with a search for lower electronic states, in x2c-TZVPPall (quadruple zeta from K on) with added diffuse functions, and with no counterpoise correction. Open shells are unrestricted, and so is a singlet where that lowers it. Each species has the spin that is lowest in ωB97M-V, which is the main method. ωB97M(2) is a double hybrid.", "CCSD(T)": "On restricted Hartree–Fock orbitals, in x2c-TZVPPall, plus MP2's change on going to x2c-QZVPPall with added diffuse functions. Hf to Hg instead have cc-pwCVTZ-PP and cc-pwCVQZ-PP, with core potentials. The valence is correlated, with any shells just under it, and the rest is frozen. It isn't extrapolated to a complete basis.", "thermal_terms": "An ideal gas at 1 bar, of rigid rotors with PBE0-D3(BJ)'s unscaled harmonic vibrations. The entropy of modes under about 100 cm⁻¹ is damped by Grimme's formula. Only one conformer counts, so entropies and free energies of floppy molecules are rough. All the methods share these terms, and the spin–orbit shift.", "charges_and_bond_orders": "Intrinsic charges and spin populations come from the DFT code's own form of intrinsic atomic orbitals, and bond orders are Wiberg–Mayer indices in similar orbitals.", "spin_orbit_coupling": "Its shift is that of self-consistent two-component PBE0, in a triple-zeta basis with spin–orbit core potentials on heavy atoms. A light degenerate radical has its first-order lowering instead, and a free F, Cl or Br atom has its hydride's shift plus that lowering (an atom's from the DFT code's built-in PBE atom)."}, "check_against_measurements": "This reaction counts as unchecked, as the check had too few cases like it. On 36 measured main-group bond enthalpies (nearly all to H, halogens or alkyls, and none of them to Ga or In), ωB97M-V is off by a mean of 10 kJ/mol (3.1%), and passes the marks that were set beforehand.", "check_of_the_search": "Of 139 random reactions that were searched again, with 2.5 times the effort and other random starts, 0 of 263 species and 2 of 32 saddles came out over 4 kJ/mol lower. The largest fall in a barrier was 41 kJ/mol (13%). The reaction enthalpies moved by a mean of 0.1 kJ/mol (0.04%). That leaves out 1 whose repeat hadn't ended.", "products_less_reactants": {"enthalpy_at_298_K_kJ_per_mol": {"ωB97M-V": 254.9, "PBE0-D3(BJ)": 248.9, "r²SCAN-D4": 231.7, "ωB97M(2)": 264.8, "CCSD(T)": 260.0}, "agreement": "The 5 values agree on its sign. They span 33 kJ/mol, or 13% of ωB97M-V's.", "its_parts_kJ_per_mol": {"ωB97M-V electronic energy": 272.4, "spin–orbit shift": -8.8, "PBE0-D3(BJ) zero-point energy": -8.6, "heating to 298 K": -0.2}, "PBE0-D3(BJ)_entropy_at_298_K_J_per_mol_K": 176, "ωB97M-V_Gibbs_energy_at_1_bar_kJ_per_mol": {"298 K": 203, "500 K": 165, "700 K": 129}, "D3(BJ)_dispersion's_part_of_PBE0's_value_kJ_per_mol": 16.7}, "the_broken_bond_in_PBE0-D3(BJ)": {"ligand": "Ph", "distances_Å": {"Bi–C": 2.242}, "bond_order": 0.9, "relaxed_force_constant_N_per_m": 193, "ligand's_intrinsic_charge_e": -0.25, "ligand's_Bader_charge_e": -0.36, "electronic_energy_to_part_the_unrelaxed_fragments_kJ_per_mol": 277, "their_relaxation_afterwards_kJ_per_mol": {"the rest": -1, "the ligand": -10}}, "ceilings_on_the_rate": {"method": "A rough ceiling, as no path was searched: the equilibrium constant, times the rate at which the two products would rejoin if every collision of hard spheres 5 Å across did so, and at most kT/h. A barrier to rejoining, a change of spin or the need to line up makes the real rate lower, perhaps by powers of ten. It's the forward rate alone, in the high-pressure limit, so a small molecule at a reactor's pressure can be far slower, and a surface far faster. The rates aren't checked against measurements, and an error of 10 kJ/mol changes one 8-fold at 300 °C. The methods share their entropies, whose error can be tenfold too, and isn't in the spread.", "200 °C": {"log10_of_the_rate_per_s": {"ωB97M-V": -9.1, "PBE0-D3(BJ)": -8.4, "r²SCAN-D4": -6.5, "ωB97M(2)": -10.2, "CCSD(T)": -9.7}, "spread_across_methods_in_powers_of_ten": 3.7, "in_ωB97M-V": {"set_by": "the products' parting", "ΔH_kJ_per_mol": 253, "log10_of_the_prefactor_of_exp(−ΔH/RT)_per_s": 18.8}}, "300 °C": {"log10_of_the_rate_per_s": {"ωB97M-V": -4.2, "PBE0-D3(BJ)": -3.7, "r²SCAN-D4": -2.1, "ωB97M(2)": -5.1, "CCSD(T)": -4.7}, "spread_across_methods_in_powers_of_ten": 3.0, "in_ωB97M-V": {"set_by": "the products' parting", "ΔH_kJ_per_mol": 252, "log10_of_the_prefactor_of_exp(−ΔH/RT)_per_s": 18.7}}, "400 °C": {"log10_of_the_rate_per_s": {"ωB97M-V": -0.8, "PBE0-D3(BJ)": -0.3, "r²SCAN-D4": 1.0, "ωB97M(2)": -1.5, "CCSD(T)": -1.2}, "spread_across_methods_in_powers_of_ten": 2.6, "in_ωB97M-V": {"set_by": "the products' parting", "ΔH_kJ_per_mol": 250, "log10_of_the_prefactor_of_exp(−ΔH/RT)_per_s": 18.7}}}, "species": [{"species": "BiMe2Ph", "name": "dimethyl(phenyl)bismuth", "formula": "C8H11Bi", "spin": "singlet", "starts_relaxed": {"by the learned potential": 24, "by DFT, until clearly higher": 2}, "in_PBE0-D3(BJ)": {"bonds_to_the_centre": [{"ligand": "Me", "count": 2, "distances_Å": {"Bi–C": 2.248}, "bond_order": 0.95, "relaxed_force_constant_N_per_m": 183, "ligand's_intrinsic_charge_e": -0.24}, {"ligand": "Ph", "count": 1, "distances_Å": {"Bi–C": 2.242}, "bond_order": 0.9, "relaxed_force_constant_N_per_m": 193, "ligand's_intrinsic_charge_e": -0.25}], "angles_degrees": {"C–Bi–C": [93, 94]}, "centre's_charge_e": {"intrinsic": 0.72, "Bader": 0.98}, "dipole_moment_D": 0.21, "highest_filled_level_eV": -6.72, "orbital_gap_eV": 6.17, "zero_point_energy_kJ_per_mol": 425.3, "entropy_at_298_K_J_per_mol_K": 445, "strongest_harmonic_infrared_bands_[cm⁻¹,km/mol]": [[480, 37], [734, 34], [751, 40], [3063, 32], [3195, 28]], "atoms_Å": "Bi 0.000 0.000 0.000; C -1.116 -0.858 1.753; H -0.440 -0.951 2.601; H -1.508 -1.839 1.485; H -1.940 -0.193 2.010; C 0.963 1.598 1.256; H 0.214 2.344 1.521; H 1.762 2.068 0.686; H 1.371 1.147 2.159; C 2.229 -2.034 -0.945; C 3.299 -2.916 -0.863; C 3.878 -3.191 0.366; C 3.384 -2.582 1.511; C 2.316 -1.701 1.424; C 1.726 -1.417 0.197; H 1.787 -1.830 -1.915; H 3.680 -3.389 -1.761; H 4.712 -3.879 0.433; H 3.833 -2.793 2.475; H 1.945 -1.235 2.331"}}, {"species": "BiMe2", "name": "dimethylbismuth", "formula": "C2H6Bi", "spin": "doublet", "⟨S²⟩_in_ωB97M-V": 0.753, "starts_relaxed": {"by the learned potential": 16, "by DFT, until clearly higher": 1}, "in_PBE0-D3(BJ)": {"bonds_to_the_centre": [{"ligand": "Me", "count": 2, "distances_Å": {"Bi–C": 2.253}, "bond_order": 0.97, "relaxed_force_constant_N_per_m": 180, "ligand's_intrinsic_charge_e": -0.23}], "angles_degrees": {"C–Bi–C": [92]}, "centre's_charge_e": {"intrinsic": 0.46, "Bader": 0.62}, "centre's_intrinsic_spin_population": 1.03, "dipole_moment_D": 0.12, "highest_filled_level_eV": -5.34, "orbital_gap_eV": 3.03, "zero_point_energy_kJ_per_mol": 186.1, "entropy_at_298_K_J_per_mol_K": 333, "strongest_harmonic_infrared_bands_[cm⁻¹,km/mol]": [[478, 44], [803, 18], [1453, 11], [3060, 27], [3169, 14]], "atoms_Å": "Bi 0.000 0.000 0.000; C 0.480 -0.952 -1.985; H -0.381 -0.852 -2.646; H 0.712 -2.006 -1.841; H 1.336 -0.442 -2.425; C -0.292 2.024 -0.948; H -1.078 1.960 -1.699; H 0.639 2.332 -1.423; H -0.571 2.747 -0.183"}}, {"species": "Ph", "name": "phenyl radical", "formula": "C6H5", "smiles": "[c]1ccccc1", "spin": "doublet", "⟨S²⟩_in_ωB97M-V": 0.759}], "run_times": ["search over shapes, conformers and spins, with the learned potential OrbMol-v2, 3 runs (9 to 20 atoms): 17 to 101 s each on 4 vCPUs (AMD EPYC).", "PBE0-D3(BJ) relaxations and vibrations, in the DFT code (20 atoms): 419 s on 8 vCPUs (AMD EPYC).", "single points in four functionals, with PBE0's charges and bond orders, in the DFT code (20 atoms): 212 s on 8 vCPUs (AMD EPYC).", "PBE0-D3(BJ) relaxations and vibrations, in the DFT code, 2 runs (9 to 11 atoms): 28 to 160 s each on 4 vCPUs (AMD EPYC).", "single points in four functionals, with PBE0's charges and bond orders, in the DFT code, 2 runs (9 to 11 atoms): 41 to 63 s each on 4 vCPUs (AMD EPYC).", "PBE0 single points without and with spin–orbit coupling, in the DFT code (20 atoms): 17 s on 8 vCPUs (AMD EPYC).", "CCSD(T) in a triple-zeta basis, and MP2 in a quadruple-zeta one, in the DFT code (20 atoms): 344 s on 32 vCPUs (AMD EPYC).", "PBE0 single points without and with spin–orbit coupling, in the DFT code, 2 runs (9 to 11 atoms): 11 to 17 s each on 4 vCPUs (AMD EPYC).", "CCSD(T) in a triple-zeta basis, and MP2 in a quadruple-zeta one, in the DFT code, 2 runs (9 to 11 atoms): 61 to 76 s each on 16 vCPUs (AMD EPYC).", "PBE0-D3(BJ) single points of the two unrelaxed fragments, in the DFT code (9 atoms): 7 s on 8 vCPUs (AMD EPYC)."]}